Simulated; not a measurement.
{"formula": "ZnGa6Sn", "space_group": "P-1", "property": "plasma frequency and Fermi velocity", "method": {"name": "r²SCAN", "program": "The DFT code and BoltzTraP2 26.3.1", "known_error": "In our tests on 28 metals, its plasma frequencies missed the measured ones by 13% in the median and were mostly too high, most of all in the magnets Fe and FeSn, at 1.7 and 2.6 times the measured."}, "notes": ["BoltzTraP2 interpolated the bands from 15248 irreducible k-points. The sums over the Fermi surface are at 300 K, without spin–orbit coupling. The plasma frequency is Drude's, unscreened. All electrons are taken to have one mean free path λ, which isn't calculated. Correlations that make electrons heavier are left out.", "The remaining notes are on the crystal's structure and ground state.", "r²SCAN puts grey tin, the reference for Sn, about 0.1 eV per atom too far below white tin, the metal (against the real difference in Mehl et al., arXiv:2010.07168). So a metal's formation energy can be about 0.1 eV too high for each Sn atom, as our fit to measured intermetallics also finds, with a wide scatter. That changes its energy above the hull only where elemental Sn is a competing phase."], "values": {"plasma_frequency_eV": 9.41, "rms_fermi_velocity_1e5_m_per_s": 14.0, "resistivity_times_mean_free_path_1e-16_ohm_m2": 8.13, "lowest_plasma_frequency_eV": 8.26, "highest_plasma_frequency_eV": 10.26, "resistivity_times_mean_free_path_along_best_axis_1e-16_ohm_m2": 6.95, "resistivity_times_mean_free_path_along_worst_axis_1e-16_ohm_m2": 10.3}, "structure": {"cell": {"a": 4.289, "b": 5.571, "c": 7.32, "alpha": 62.26, "beta": 85.97, "gamma": 84.3}, "sites": [["Zn", "1a", 0, 0, 0], ["Ga", "2i", 0.2509, 0.6423, 0.8785], ["Ga", "2i", 0.2528, 0.0961, 0.3676], ["Ga", "2i", 0.4998, 0.2403, 0.7944], ["Sn", "1g", 0, 0.5, 0.5]], "relaxed_in": "r²SCAN", "starting_structure": "a calculated one from the Alexandria database"}, "ground_state": {"method": "r²SCAN", "program": "dft", "energy_above_hull_meV_per_atom": 115, "magnetic_order": "none"}, "notes_on_the_results": {"notes": ["The plasma frequency is 10.26 eV at 14° from b, 9.61 at 9° from the normal to the ab plane and 8.26 at 12° from the normal to the bc plane, with a root mean square of 9.41. On their own k-mesh, these sums have 0.33 states per eV and atom at the Fermi level.", "The resistivity times λ is 6.95 × 10⁻¹⁶ Ω m² at 16° from b, 7.83 at 12° from the normal to the ab plane and 10.3 at 13° from the normal to the bc plane, with a harmonic mean of 8.13."]}, "run_times": {"this_property": ["r²SCAN single point with band energies, 18 runs (8 atoms, 300 k-points): from 12 s (bands at 254 k-points) to 42 s (bands at 1,964 k-points) on 16 vCPUs (AMD EPYC), summing to 7.7 min.", "BoltzTraP2, band interpolation and Boltzmann transport, 3 runs (8 atoms): from 23 s (6 bands, 254 irreducible k-points) to 48 s (8 bands, 1,964 irreducible k-points) on 4 vCPUs (Intel Xeon), summing to 1.7 min.", "BoltzTraP2, band interpolation and Boltzmann transport, 2 runs (8 atoms, 8 bands): 68 s (5,124 irreducible k-points) and 13 min (15,248 irreducible k-points) on 32 vCPUs.", "Together these used 9.8 vCPU-hours."]}}